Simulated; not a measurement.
{"series": "Ions by the loss of CH3 from carbosilanes, in the gas", "what_changes": "the molecule", "about": "These values are gathered from the members' own records, and the series may have further members that aren't given here. A pair of members is compared in the methods that have both. The methods disagree on it if two put it in opposite orders, each by more than any stated margin, and it's otherwise too close to tell if one is within that margin. Signs are counted likewise. A percentage is null where the mean size is within the margin. Agreement between methods doesn't show that they're right.", "quantities": [{"quantity": "the threshold at 0 K of dissociative attachment, with the electron on what is lost, in eV", "methods_and_checks": ["A threshold is the least energy that an electron has to bring for the parts at rest, with no barrier or resonance calculated, and a negative one means that the step gives out energy. Single points in PySCF, in a triple-zeta basis with diffuse functions (quadruple zeta for CCSD(T)), on ωB97X-D3(BJ) structures, with a shared spin–orbit shift and, unless the value is vertical, zero-point energy. A member may never have been made. Each ion has the lowest form that any start reached. Other isomers weren't searched for, and may lie lower. Thresholds of attachment aren't checked against measurements."], "members": [{"member": "e⁻ + SiH3Me → SiH3 + CH3⁻", "ωB97M-V": 3.76, "PBE0-D3(BJ)": 3.71, "r²SCAN-D4": 3.58, "B2GP-PLYP-D3(BJ)": 3.73, "CCSD(T)": 3.68}, {"member": "e⁻ + SiH3CH2SiH2Me → SiH3CH2SiH2 + CH3⁻", "ωB97M-V": 3.8, "PBE0-D3(BJ)": 3.73, "r²SCAN-D4": 3.61, "B2GP-PLYP-D3(BJ)": 3.75, "CCSD(T)": 3.73}, {"member": "e⁻ + CH2(SiMe3)2 → (CH3)2SiCH2Si(CH3)3 + CH3⁻", "ωB97M-V": 3.96, "PBE0-D3(BJ)": 3.83, "r²SCAN-D4": 3.72, "B2GP-PLYP-D3(BJ)": 3.87, "CCSD(T)": 3.87}], "agreement": {"margin": 0.05, "all methods": {"on_each_member's_sign": {"agree": 3, "disagree": 0}, "on_each_pair's_order": {"agree": 2, "disagree": 0, "too_close_to_tell": 1}}, "PBE0-D3(BJ) against ωB97M-V": {"on_each_member's_sign": {"agree": 3, "disagree": 0}, "on_each_pair's_order": {"agree": 2, "disagree": 0, "too_close_to_tell": 1}, "mean_difference": -0.0833, "mean_absolute_difference_as_percent_of_the_mean_size": 2.2, "mean_absolute_difference_in_changes_between_members_as_percent_of_their_mean_size": 40.0}, "r²SCAN-D4 against ωB97M-V": {"on_each_member's_sign": {"agree": 3, "disagree": 0}, "on_each_pair's_order": {"agree": 2, "disagree": 0, "too_close_to_tell": 1}, "mean_difference": -0.203, "mean_absolute_difference_as_percent_of_the_mean_size": 5.3, "mean_absolute_difference_in_changes_between_members_as_percent_of_their_mean_size": 30.0}, "B2GP-PLYP-D3(BJ) against ωB97M-V": {"on_each_member's_sign": {"agree": 3, "disagree": 0}, "on_each_pair's_order": {"agree": 2, "disagree": 0, "too_close_to_tell": 1}, "mean_difference": -0.0567, "mean_absolute_difference_as_percent_of_the_mean_size": 1.5, "mean_absolute_difference_in_changes_between_members_as_percent_of_their_mean_size": 30.0}, "CCSD(T) against ωB97M-V": {"on_each_member's_sign": {"agree": 3, "disagree": 0}, "on_each_pair's_order": {"agree": 2, "disagree": 0, "too_close_to_tell": 1}, "mean_difference": -0.08, "mean_absolute_difference_as_percent_of_the_mean_size": 2.1, "mean_absolute_difference_in_changes_between_members_as_percent_of_their_mean_size": 10.0}}}, {"quantity": "the threshold at 0 K of dissociative ionisation, in eV", "methods_and_checks": ["A threshold is the least energy that an electron has to bring for the parts at rest, with no barrier or resonance calculated, and a negative one means that the step gives out energy. Single points in PySCF, in a triple-zeta basis with diffuse functions (quadruple zeta for CCSD(T)), on ωB97X-D3(BJ) structures, with a shared spin–orbit shift and, unless the value is vertical, zero-point energy. A member may never have been made. Each ion has the lowest form that any start reached. Other isomers weren't searched for, and may lie lower. The check that follows covers only the members that are marked as within it. On 16 measured thresholds of dissociative ionisation (of halomethanes, three hydrides and three carbonyls), ωB97M-V is off by a mean of 0.25 eV (2.1%), which passes the limit of 3% that was set beforehand, as do its trends."], "members": [{"member": "e⁻ + SiH3Me → SiH3⁺ + CH3 + 2 e⁻", "ωB97M-V": 11.79, "PBE0-D3(BJ)": 11.85, "r²SCAN-D4": 11.79, "B2GP-PLYP-D3(BJ)": 11.69, "CCSD(T)": 11.82}, {"member": "e⁻ + SiH3CH2SiH2Me → SiH3CH2SiH2⁺ (rearranged) + CH3 + 2 e⁻", "note": "SiH3CH2SiH2⁺ has 1 new Si–Si contact at a bonding distance (2.48 Å). So this value isn't comparable with an intact ion's.", "ωB97M-V": 10.37, "PBE0-D3(BJ)": 10.29, "r²SCAN-D4": 10.19, "B2GP-PLYP-D3(BJ)": 10.31, "CCSD(T)": 10.43}, {"member": "e⁻ + CH2(SiMe3)2 → (CH3)2SiCH2Si(CH3)3⁺ (rearranged) + CH3 + 2 e⁻", "note": "(CH3)2SiCH2Si(CH3)3⁺ has 1 new Si–Si contact at a bonding distance (2.54 Å) and 1 new Si–C contact at a bonding distance (2.10 Å). So this value isn't comparable with an intact ion's.", "ωB97M-V": 9.55, "PBE0-D3(BJ)": 9.42, "r²SCAN-D4": 9.33, "B2GP-PLYP-D3(BJ)": 9.56, "CCSD(T)": 9.71}], "agreement": {"margin": 0.05, "all methods": {"on_each_member's_sign": {"agree": 3, "disagree": 0}, "on_each_pair's_order": {"agree": 3, "disagree": 0}}, "PBE0-D3(BJ) against ωB97M-V": {"on_each_member's_sign": {"agree": 3, "disagree": 0}, "on_each_pair's_order": {"agree": 3, "disagree": 0}, "mean_difference": -0.05, "mean_absolute_difference_as_percent_of_the_mean_size": 0.9, "mean_absolute_difference_in_changes_between_members_as_percent_of_their_mean_size": 8.5}, "r²SCAN-D4 against ωB97M-V": {"on_each_member's_sign": {"agree": 3, "disagree": 0}, "on_each_pair's_order": {"agree": 3, "disagree": 0}, "mean_difference": -0.133, "mean_absolute_difference_as_percent_of_the_mean_size": 1.3, "mean_absolute_difference_in_changes_between_members_as_percent_of_their_mean_size": 9.8}, "B2GP-PLYP-D3(BJ) against ωB97M-V": {"on_each_member's_sign": {"agree": 3, "disagree": 0}, "on_each_pair's_order": {"agree": 3, "disagree": 0}, "mean_difference": -0.05, "mean_absolute_difference_as_percent_of_the_mean_size": 0.5, "mean_absolute_difference_in_changes_between_members_as_percent_of_their_mean_size": 4.9}, "CCSD(T) against ωB97M-V": {"on_each_member's_sign": {"agree": 3, "disagree": 0}, "on_each_pair's_order": {"agree": 3, "disagree": 0}, "mean_difference": 0.0833, "mean_absolute_difference_as_percent_of_the_mean_size": 0.8, "mean_absolute_difference_in_changes_between_members_as_percent_of_their_mean_size": 5.8}}}, {"quantity": "the threshold at 0 K of dissociative attachment, with the electron on what remains, in eV", "methods_and_checks": ["A threshold is the least energy that an electron has to bring for the parts at rest, with no barrier or resonance calculated, and a negative one means that the step gives out energy. Single points in PySCF, in a triple-zeta basis with diffuse functions (quadruple zeta for CCSD(T)), on ωB97X-D3(BJ) structures, with a shared spin–orbit shift and, unless the value is vertical, zero-point energy. A member may never have been made. Each ion has the lowest form that any start reached. Other isomers weren't searched for, and may lie lower. Thresholds of attachment aren't checked against measurements."], "members": [{"member": "e⁻ + SiH3Me → SiH3⁻ + CH3", "ωB97M-V": 2.37, "PBE0-D3(BJ)": 2.32, "r²SCAN-D4": 2.18, "B2GP-PLYP-D3(BJ)": 2.43, "CCSD(T)": 2.36}, {"member": "e⁻ + SiH3CH2SiH2Me → SiH3CH2SiH2⁻ + CH3", "ωB97M-V": 2.35, "PBE0-D3(BJ)": 2.31, "r²SCAN-D4": 2.17, "B2GP-PLYP-D3(BJ)": 2.4, "CCSD(T)": 2.33}, {"member": "e⁻ + CH2(SiMe3)2 → (CH3)2SiCH2Si(CH3)3⁻ + CH3", "ωB97M-V": 2.91, "PBE0-D3(BJ)": 2.89, "r²SCAN-D4": 2.74, "B2GP-PLYP-D3(BJ)": 2.89, "CCSD(T)": 2.82}], "agreement": {"margin": 0.05, "all methods": {"on_each_member's_sign": {"agree": 3, "disagree": 0}, "on_each_pair's_order": {"agree": 2, "disagree": 0, "too_close_to_tell": 1}}, "PBE0-D3(BJ) against ωB97M-V": {"on_each_member's_sign": {"agree": 3, "disagree": 0}, "on_each_pair's_order": {"agree": 2, "disagree": 0, "too_close_to_tell": 1}, "mean_difference": -0.0367, "mean_absolute_difference_as_percent_of_the_mean_size": 1.4, "mean_absolute_difference_in_changes_between_members_as_percent_of_their_mean_size": 5.4}, "r²SCAN-D4 against ωB97M-V": {"on_each_member's_sign": {"agree": 3, "disagree": 0}, "on_each_pair's_order": {"agree": 2, "disagree": 0, "too_close_to_tell": 1}, "mean_difference": -0.18, "mean_absolute_difference_as_percent_of_the_mean_size": 7.1, "mean_absolute_difference_in_changes_between_members_as_percent_of_their_mean_size": 3.6}, "B2GP-PLYP-D3(BJ) against ωB97M-V": {"on_each_member's_sign": {"agree": 3, "disagree": 0}, "on_each_pair's_order": {"agree": 2, "disagree": 0, "too_close_to_tell": 1}, "mean_difference": 0.03, "mean_absolute_difference_as_percent_of_the_mean_size": 1.7, "mean_absolute_difference_in_changes_between_members_as_percent_of_their_mean_size": 14.3}, "CCSD(T) against ωB97M-V": {"on_each_member's_sign": {"agree": 3, "disagree": 0}, "on_each_pair's_order": {"agree": 2, "disagree": 0, "too_close_to_tell": 1}, "mean_difference": -0.04, "mean_absolute_difference_as_percent_of_the_mean_size": 1.6, "mean_absolute_difference_in_changes_between_members_as_percent_of_their_mean_size": 14.3}}}]}